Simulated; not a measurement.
{"formula": "ZnGeP2", "space_group": "P-4m2", "property": "relaxed structure and formation energy", "method": {"name": "r²SCAN", "program": "dft", "known_error": "On compounds other than oxides and halides in our tests, it missed measured formation enthalpies by 0.06 eV per atom and volumes by 1.6% on average. Its competing phases and elements may have used any of our builds. Put on one zero, their energies agreed within 0.13 meV per atom in nine of ten, but about one magnetic run in fifty ended in another state."}, "notes": ["A learned potential took the relaxation's first steps, and DFT finished it. No distortion of lower symmetry was looked for, except any that an order of spins or orbitals brings, so the crystal may be unstable against one.", "The hull is built from a list of measured and predicted phases of these elements, in the same method. Most of those were relaxed by a learned potential and then loosely by DFT, which in a few left the potential's cell as it was.", "The formation energy is relative to hcp Zn, diamond Ge and black P (measured enthalpies usually start from red P or else from white P, which lies higher).", "The relaxed crystal is itself among the listed phases, one from the Materials Project."], "caution": "Some of these results are doubtful; see the notes after them.", "values": {"formation_energy_eV_per_atom": -0.262, "energy_above_hull_meV_per_atom": 28, "cohesive_energy_eV_per_atom": 3.29, "band_gap_eV": 0.45, "gap_is_direct": false, "least_direct_gap_eV": 0.63, "density_g_per_cm3": 4.18, "volume_Å3_per_atom": 19.85, "magnetic_order": "none", "dimensions_of_bonding": 3, "is_polar": false, "nearest_neighbours_Å": {"Zn–P": 2.34, "Ge–P": 2.35}, "neighbours": {"Zn": "4 P at 2.34 Å [ZnP₄ tetrahedron]", "Ge": "4 P at 2.35 Å [GeP₄ tetrahedron]", "P": "2 Zn at 2.34 Å and 2 Ge at 2.35 Å"}, "shortest_distances_of_other_pairs_Å": {"Zn–Zn": 3.81, "Ge–Ge": 3.81, "Zn–Ge": 3.84}, "lowest_mixture_of_other_formulas": [{"formula": "ZnP2", "space_group": "P4_32_12", "share_of_atoms": 0.75, "formation_energy_eV_per_atom": -0.331, "structure_is_from": "the Materials Project"}, {"formula": "Ge", "share_of_atoms": 0.25}], "energy_above_that_mixture_meV_per_atom": -14}, "measured": ["Measured on ZnGeP2 (I-42d): band gap 2.0 eV (single crystal, absorption edge and electroreflectance).", "Measured on ZnGeP2 (chalcopyrite, I-42d): band gap 2.2 eV (0 K, direct).", "Measured on ZnGeP2 (I-42d): band gap 2.05 eV (experimental pseudodirect gap quoted from Landolt-Börnstein).", "Measured on ZnGeP2 (I-42d): density 4.12 g/cm³ (single crystal).", "Measured on ZnGeP2 (chalcopyrite, I-42d): density 4.152 g/cm³ (X-ray).", "Measured on ZnGeP2 (chalcopyrite, I-42d): density 4.17 g/cm³.", "Measured on ZnGeP2 (I-42d): formation enthalpy -96.7 kJ/mol, or -0.251 eV/atom.", "Measured on ZnGeP2 (I-42d): formation enthalpy -96.7 kJ/mol.", "Measured on ZnGeP2 (I-42d): smallest direct gap 2.39 eV (300 K, reflectance spectra).", "Measured on ZnGeP2 (chalcopyrite, I-42d): smallest direct gap 2.37 eV (298 K).", "Measured on ZnGeP2 (phase not stated): smallest direct gap 2.46 eV (120 K, thermoreflectance).", "Measured on ZnGeP2 (I-42d): volume 20.05 Å³/atom (diffraction)."], "structure": {"cell": {"a": 3.806, "c": 5.483}, "sites": [["Zn", "1a", 0, 0, 0], ["Ge", "1c", 0.5, 0.5, 0.5], ["P", "2g", 0, 0.5, 0.247]], "relaxed_in": "r²SCAN", "before_relaxation": {"source": "a calculated one from the Materials Project", "space_group": "P-4m2", "cell": {"a": 3.847, "c": 5.516}, "sites": [["Zn", "1a", 0, 0, 0], ["Ge", "1c", 0.5, 0.5, 0.5], ["P", "2g", 0, 0.5, 0.2462]]}}, "notes_on_the_results": {"notes": ["With a gap as narrow as this crystal's, r²SCAN can put the wrong valley lowest, as it does in Ge.", "Through its 4 P, Zn shares corners with 4 Zn (Zn–P–Zn 109°) and 8 Ge. Through its 4 P, Ge shares corners with 8 Zn and 4 Ge (Ge–P–Ge 108°).", "The crystal lies 28 meV per atom above another structure of this formula, a measured one (COD 2310649) in space group I-42d. That structure has a formation energy of −0.290 eV per atom and 19.9 Å³ per atom, and is listed with 8 atoms in its primitive cell. On its own mesh of k-points, that structure's gap is 1.4 eV in r²SCAN.", "No moments survive from a start with parallel spins.", "The band gap is indirect, from Γ to R. The least direct gap lies at Γ.", "In r²SCAN, a gap as narrow as this crystal's is often half the real one, or less."]}, "run_times": {"relaxation_and_ground_state": ["The learned potential PET-MAD, first guess at the structure, which DFT may not use (4 atoms): 16 s on 4 vCPUs (AMD EPYC).", "r²SCAN single point, 3 runs (4 atoms): from 7 s (108 k-points, spin-polarised) to 8 s (490 k-points) on 4 vCPUs (AMD EPYC), summing to 23 s.", "r²SCAN relaxation (4 atoms, 216 k-points, 5 steps): 9 s on 4 vCPUs (AMD EPYC).", "r²SCAN single point with band energies, 4 runs (4 atoms, 256 k-points): from 6 s (bands at 7 k-points) to 12 s (bands at 157 k-points) on 4 vCPUs (AMD EPYC), summing to 31 s.", "Together these used 5.3 vCPU-minutes."]}}